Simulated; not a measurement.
{"formula": "ScFe4Al", "space_group": "F-43m", "property": "surface energy and work function", "of": {"face": "(1 1 0)", "terminations": ["2 Fe, with ScFe2Al at 1.22 Å beneath it as cut", "ScFe2Al, with 2 Fe at 1.22 Å beneath it as cut"]}, "method": {"name": "r²SCAN on a slab", "program": "dft", "known_error": "In our r²SCAN tests on four faces of Fe and Ni, work functions were 0.25 to 1.0 eV too low, and Fe's mean surface energy matched measurement; other magnets' are untested."}, "notes": ["The slab was started in the crystal's magnetic order, and no other was tried at the face.", "The surface stress is rough: in our test on one face of a metal, it went from 0.8 to 1.9 N/m with the mesh and the thickness.", "The moments are sizes, for each element's outermost atoms, however deep those lie. Each is within a sphere whose radius is about 0.4 of its atom's shortest bond, so a change in that bond at the face changes the value by that alone.", "The cut breaks 20.7 Fe–Al (2.86 Å), 20.7 Sc–Fe (2.86 Å), 17.8 Fe–Fe (2.44 Å) and 5.9 Sc–Al (2.99 Å) bonds per nm², for the two new faces together.", "The slab's two sides differ, so its energy and stress are their means, and any pair of numbers is in the order of the terminations.", "The slab is bare and stoichiometric. A learned potential (PET-OMat) chose its cut and starting positions, from which r²SCAN relaxed it, with its middle held. A reconstruction may have been missed, and no other thickness was tried.", "The remaining notes are on the crystal's structure and ground state.", "r²SCAN puts the magnetic metals Cr, Fe and Co too low in energy beside many of their compounds, so one that has been made can seem unstable, most of all where that element is among its competing phases.", "r²SCAN can give a metal moments that are too large, or that the real one lacks, and can choose the wrong order."], "structure": {"cell": {"a": 6.909}, "sites": [["Sc", "4a", 0, 0, 0], ["Fe", "16e", 0.6251, 0.6251, 0.6251], ["Al", "4c", 0.25, 0.25, 0.25]], "relaxed_in": "r²SCAN", "starting_structure": "a calculated one from the Alexandria database", "slab": {"atoms": 30, "thickness_A": 12.2, "surface_cell": {"a": 4.89, "b": 6.91, "gamma": 90.0}}}, "values": {"mean_surface_energy_J_per_m2": 1.96, "work_function_eV": [3.7, 3.73], "mean_tensile_surface_stress_averaged_over_directions_N_per_m": 1.3, "outer_atoms_move_out_from_slab_middle_A": [{"Fe": -0.08}, {"Sc": 0.02, "Fe": -0.08, "Al": -0.32}], "moment_within_spheres_of_topmost_atoms_μB": [{"Fe": 2.87, "Sc": 0.46}, {"Fe": 2.84, "Sc": 0.51}], "their_moment_within_spheres_in_the_crystal_μB": [{"Fe": 2.46, "Sc": 0.46}, {"Fe": 2.46, "Sc": 0.46}]}, "ground_state": {"method": "r²SCAN", "program": "dft", "energy_above_hull_meV_per_atom": 68, "magnetic_order": "ferromagnetic"}, "notes_on_the_results": {"notes": ["Another cut of this face gives 1.98 J/m²."]}, "run_times": {"this_property": ["The learned potential PET-OMat, first guess at the structure, which DFT may not use (6 atoms): 11 s on 4 vCPUs (AMD EPYC).", "The learned potential PET-OMat, screening and relaxations of candidate slabs, 4 runs (at most 96 atoms): from 26 s (1 face) to 3.3 min (7 faces) on 16 vCPUs, summing to 4.7 min.", "r²SCAN relaxation in a fixed cell, 7 runs (spin-polarised, cell with vacuum): from 34 s (18 atoms, 64 k-points, 4 steps) to 6.1 min (60 atoms, 24 k-points, 5 steps) on 16 vCPUs (Intel Xeon), summing to 24 min.", "r²SCAN single point, 12 runs (spin-polarised): from 51 s (18 atoms, 144 k-points, cell with vacuum) to 8.4 min (60 atoms, 48 k-points, cell with vacuum) on 16 vCPUs (Intel Xeon), summing to 35 min.", "r²SCAN single point, 2 runs (6 atoms, spin-polarised): 3.8 min (2,448 k-points) and 4.2 min (2,736 k-points) on 4 vCPUs (Intel Xeon).", "Together these used 17 vCPU-hours.", "These runs were for 7 cuts of its faces together."]}}